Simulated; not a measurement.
{"formula": "Zr2Ni9Ga", "space_group": "P4/mmm", "property": "electric field gradients and quadrupole couplings", "method": {"name": "r²SCAN", "program": "our DFT code", "known_error": "In our tests on 74 crystals, none a known magnet or with a U, 83 quadrupole couplings lay typically 10% from the measured ones, but small ones can be far off, and in four salts with nearly degenerate d orbitals Fe's Mössbauer splittings were mostly 1.6 to 3 times too large."}, "notes": ["The gradients are for atoms at rest. Vzz is the tensor's principal value of largest size. A coupling is the size of eQVzz/h, for the isotope's tabulated quadrupole moment Q (Stone, IAEA, INDC(NDS)-0833, 2021). A site's number counts its element's sites in the structure's order.", "The gradient at Ni1, Ni2, Ni3 and Ni4 is less sure than the known error says. In our repeats of gradients over 0.3 × 10²¹ V/m² that passed our other checks, our DFT code's and VASP's sizes differed by over a quarter at 17 of 48 sites of Ni and 12 of 44 of Ir, against 4% of all others.", "The gradients are those of the magnetic state, whose order, uneven filling of the orbitals or slight distortion can give a site a gradient or an asymmetry that the structure's symmetry forbids. Where it makes a site's atoms differ, the largest is given. An NQR line leaves out the hyperfine field of that order, which would split it."], "caution": "Some of these results are doubtful; see the notes after them.", "values": {"sites": {"Zr": {"Vzz_1e21_V_per_m2": 0.61, "asymmetry": 0.0, "isotope": "91Zr", "quadrupole_coupling_size_MHz": 2.62, "highest_NQR_line_MHz": 0.785}, "Ni1": {"Vzz_1e21_V_per_m2": -1.7, "asymmetry": 0.0, "isotope": "61Ni", "quadrupole_coupling_size_MHz": 6.67, "highest_NQR_line_MHz": 3.34}, "Ni2": {"Vzz_1e21_V_per_m2": -3.18, "asymmetry": 0.14, "isotope": "61Ni", "quadrupole_coupling_size_MHz": 12.4, "highest_NQR_line_MHz": 6.24}, "Ni3": {"Vzz_1e21_V_per_m2": -4.25, "asymmetry": 0.0, "isotope": "61Ni", "quadrupole_coupling_size_MHz": 16.6, "highest_NQR_line_MHz": 8.31}, "Ni4": {"Vzz_1e21_V_per_m2": -2.83, "asymmetry": 0.07, "isotope": "61Ni", "quadrupole_coupling_size_MHz": 11.1, "highest_NQR_line_MHz": 5.55}, "Ga": {"Vzz_1e21_V_per_m2": -0.5, "asymmetry": 0.0, "Vzz_axis": "along c", "isotope": "69Ga", "quadrupole_coupling_size_MHz": 2.07, "highest_NQR_line_MHz": 1.04}}}, "structure": {"cell": {"a": 3.681, "c": 10.821}, "sites": [["Zr", "2g", 0, 0, 0.3255], ["Ni", "1c", 0.5, 0.5, 0], ["Ni", "2e", 0, 0.5, 0.5], ["Ni", "2h", 0.5, 0.5, 0.3267], ["Ni", "4i", 0, 0.5, 0.1537], ["Ga", "1a", 0, 0, 0]], "relaxed_in": "r²SCAN", "starting_structure": "a calculated one from the Alexandria database"}, "ground_state": {"method": "r²SCAN", "program": "our DFT code", "energy_above_hull_meV_per_atom": 15, "magnetic_order": "ferromagnetic", "kind_of_order_is_decided_in_this_method": false}, "notes_on_the_results": {"notes": ["By Löwdin's projections, Ga's p orbital along the axis of Vzz holds 0.91 electrons, and the two across it 0.88 each on average. These counts move charge from anions to cations, so they compare only between sites with like neighbours, and to about 0.03 electron. In our tests an imbalance of under 0.2 electron followed the gradient poorly.", "At Zr, Ni1, Ni2, Ni3 and Ni4, a coarser mesh of k-points may change the gradient by up to a quarter, or by 0.04 × 10²¹ V/m² where it is small.", "The remaining notes are on the crystal's structure and ground state.", "The magnetic order is undecided, since the lowest states are too close to rank with confidence. DFT often gives a metal weak moments that the real one lacks, so this one's may not be real."]}, "run_times": {"this_property": ["Our DFT code, r²SCAN single point with electric field gradients, 2 runs (12 atoms, spin-polarised): 29 s (588 k-points) and 65 s (1,296 k-points) on 16 vCPUs (AMD EPYC).", "Our DFT code, r²SCAN single point (12 atoms, 784 k-points, spin-polarised): 57 s on 16 vCPUs (AMD EPYC).", "Together these used 40 vCPU-minutes."]}}